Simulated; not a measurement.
{"formula": "CsFe2S3", "space_group": "Cmcm", "property": "infrared spectrum", "method": {"name": "r²SCAN+rVV10, from the harmonic vibrations at Γ and the Born charges, with those charges from Berry phases, and with the electronic permittivity in HSE06", "program": "dft", "known_error": "In our tests of r²SCAN on 200 measured infrared and Raman lines of 41 crystals, half of the frequencies were within 1.6% and nine in ten within 7%, soft ones worst, but no intensity was compared with a measurement; none of those tests was on a magnet."}, "notes": ["In our tests HSE06's electronic permittivity was 5% below the measured one in MnO, and 7 to 25% below PBEsol+U's in four oxides.", "By symmetry, the optical modes are 5Ag + 6B1g + 3B2g + 4B3g, seen in Raman spectra alone; 4B1u + 5B2u + 4B3u, seen in infrared spectra alone; and 2Au, seen in neither.", "Only a few kinds of bond are examined in naming a mode's motion, so it may also stretch others.", "The magnetic order has less symmetry than the atoms, and the modes are averaged over its domains, so any splitting that it causes is left out.", "The lines are at their harmonic, transverse frequencies. Stability away from Γ wasn't calculated. Intensities are areas, averaged over directions and for a mole of the formula as it's written. A relative one has the largest as 100, and is null where symmetry forbids the line. Brackets give the direction of the field that is absorbed. Only the main shares of the kinetic energy are given.", "The remaining notes are on the crystal's structure and ground state.", "Without a U, the gap in r²SCAN+rVV10 of a compound with moments on an open d shell can be several times too narrow.", "r²SCAN+rVV10 can choose the wrong magnetic order, or give one to a crystal that really has none."], "structure": {"cell": {"a": 9.443, "b": 11.457, "c": 5.501}, "sites": [["Cs", "4c", 0, 0.1656, 0.25], ["Fe", "8e", 0.3594, 0, 0], ["S", "4c", 0, 0.614, 0.25], ["S", "8g", 0.2325, 0.8918, 0.25]], "relaxed_in": "r²SCAN+rVV10", "starting_structure": "a measured one from the Crystallography Open Database"}, "values": {"infrared_active_lines": 13, "strongest_line_cm-1": 329, "its_intensity_km_per_mol": 495, "total_intensity_km_per_mol": 906, "highest_polar_longitudinal_frequency_cm-1": 415, "lines": [{"frequency_cm-1": 39, "symmetry": "B1g", "relative_intensity": null, "raman_active": true, "kinetic_energy": "Cs 46%, S 34%, Fe 20%"}, {"frequency_cm-1": 56, "symmetry": "Ag", "relative_intensity": null, "raman_active": true, "kinetic_energy": "Cs 96%"}, {"frequency_cm-1": 59, "symmetry": "B3g", "relative_intensity": null, "raman_active": true, "kinetic_energy": "Cs 100%"}, {"frequency_cm-1": 69, "symmetry": "B2u (∥ b)", "relative_intensity": 4, "raman_active": false, "kinetic_energy": "Cs 59%, Fe 25%, S 16%"}, {"frequency_cm-1": 71, "symmetry": "B1u (∥ c)", "relative_intensity": 3, "raman_active": false, "kinetic_energy": "Cs 60%, Fe 25%, S 16%"}, {"frequency_cm-1": 75, "symmetry": "B3u (∥ a)", "relative_intensity": 6, "raman_active": false, "kinetic_energy": "Cs 59%, Fe 25%, S 16%"}, {"frequency_cm-1": 77, "symmetry": "B1g", "relative_intensity": null, "raman_active": true, "kinetic_energy": "Cs 54%, S 31%"}, {"frequency_cm-1": 102, "symmetry": "B2g", "relative_intensity": null, "raman_active": true, "kinetic_energy": "Fe 52%, S 48%"}, {"frequency_cm-1": 114, "symmetry": "B2u (∥ b)", "relative_intensity": 1, "raman_active": false, "kinetic_energy": "S 95%"}, {"frequency_cm-1": 114, "symmetry": "B1u (∥ c)", "relative_intensity": 0, "raman_active": false, "kinetic_energy": "Fe 69%, S 29%"}, {"frequency_cm-1": 135, "symmetry": "Ag", "relative_intensity": null, "raman_active": true, "kinetic_energy": "S 71%, Fe 25%"}, {"frequency_cm-1": 142, "symmetry": "B1g", "relative_intensity": null, "raman_active": true, "kinetic_energy": "S 73%, Fe 27%"}, {"frequency_cm-1": 147, "symmetry": "B3u (∥ a)", "relative_intensity": 0, "raman_active": false, "kinetic_energy": "S 94%"}, {"frequency_cm-1": 153, "symmetry": "Au", "relative_intensity": null, "raman_active": false, "kinetic_energy": "Fe 75%, S 25%"}, {"frequency_cm-1": 158, "symmetry": "B3g", "relative_intensity": null, "raman_active": true, "kinetic_energy": "Fe 60%, S 40%"}, {"frequency_cm-1": 159, "symmetry": "Ag", "relative_intensity": null, "raman_active": true, "kinetic_energy": "S 67%, Fe 33%"}, {"frequency_cm-1": 203, "symmetry": "B2g", "relative_intensity": null, "raman_active": true, "kinetic_energy": "Fe 100%"}, {"frequency_cm-1": 212, "symmetry": "B1g", "relative_intensity": null, "raman_active": true, "kinetic_energy": "Fe 55%, S 45%"}, {"frequency_cm-1": 213, "symmetry": "B2u (∥ b)", "relative_intensity": 0, "raman_active": false, "kinetic_energy": "Fe 57%, S 43%"}, {"frequency_cm-1": 290, "symmetry": "B3u (∥ a)", "relative_intensity": 0, "raman_active": false, "kinetic_energy": "S 89%", "motion": "stretches Fe–S"}, {"frequency_cm-1": 294, "symmetry": "B3g", "relative_intensity": null, "raman_active": true, "kinetic_energy": "S 99%", "motion": "stretches Fe–S"}, {"frequency_cm-1": 304, "symmetry": "B1u (∥ c)", "relative_intensity": 6, "raman_active": false, "kinetic_energy": "S 73%, Fe 27%", "motion": "stretches Fe–S"}, {"frequency_cm-1": 307, "symmetry": "Ag", "relative_intensity": null, "raman_active": true, "kinetic_energy": "S 91%", "motion": "stretches Fe–S"}, {"frequency_cm-1": 309, "symmetry": "Au", "relative_intensity": null, "raman_active": false, "kinetic_energy": "S 75%, Fe 25%", "motion": "stretches Fe–S"}, {"frequency_cm-1": 321, "symmetry": "B1g", "relative_intensity": null, "raman_active": true, "kinetic_energy": "S 60%, Fe 40%", "motion": "stretches Fe–S"}, {"frequency_cm-1": 325, "symmetry": "B3g", "relative_intensity": null, "raman_active": true, "kinetic_energy": "S 61%, Fe 39%", "motion": "stretches Fe–S"}, {"frequency_cm-1": 329, "symmetry": "B1u (∥ c)", "relative_intensity": 100, "raman_active": false, "kinetic_energy": "S 54%, Fe 46%", "motion": "stretches Fe–S"}, {"frequency_cm-1": 335, "symmetry": "B2g", "relative_intensity": null, "raman_active": true, "kinetic_energy": "S 52%, Fe 48%", "motion": "stretches Fe–S"}, {"frequency_cm-1": 345, "symmetry": "B2u (∥ b)", "relative_intensity": 3, "raman_active": false, "kinetic_energy": "S 59%, Fe 41%", "motion": "stretches Fe–S"}, {"frequency_cm-1": 371, "symmetry": "B3u (∥ a)", "relative_intensity": 38, "raman_active": false, "kinetic_energy": "S 72%, Fe 28%", "motion": "stretches Fe–S"}, {"frequency_cm-1": 394, "symmetry": "Ag", "relative_intensity": null, "raman_active": true, "kinetic_energy": "S 68%, Fe 32%", "motion": "stretches Fe–S"}, {"frequency_cm-1": 404, "symmetry": "B2u (∥ b)", "relative_intensity": 21, "raman_active": false, "kinetic_energy": "S 58%, Fe 42%", "motion": "stretches Fe–S"}, {"frequency_cm-1": 410, "symmetry": "B1g", "relative_intensity": null, "raman_active": true, "kinetic_energy": "S 57%, Fe 43%", "motion": "stretches Fe–S"}]}, "ground_state": {"method": "r²SCAN+rVV10", "program": "dft", "energy_above_hull_meV_per_atom": 0, "magnetic_order": "antiferromagnetic"}, "notes_on_the_results": {"notes": ["The Born charges, as means over directions and each element's atoms, are 1.46 for Cs, 1.20 for Fe and −1.29 for S. A line's dipole needn't follow from the mean Born charges, since their principal values run from 0.43 to 2.45 for Fe and from −2.06 to −0.17 for S."]}, "run_times": {"this_property": ["r²SCAN+rVV10 finite-difference Γ-point phonons with their ground state (24 atoms, 48 k-points, spin-polarised): 8.0 min on 16 vCPUs (AMD EPYC).", "r²SCAN+rVV10 single point with Berry-phase polarisation, 23 runs (24 atoms, 105 k-points, spin-polarised): 23 s to 1.7 min each on 16 vCPUs (AMD EPYC), summing to 31 min.", "HSE06 single point (24 atoms, 18 k-points, spin-polarised): 82 s on 16 vCPUs (AMD EPYC).", "HSE06 DFPT permittivity and Born charges with their ground state (24 atoms, 18 k-points, further k-points of its own for the field's response, spin-polarised): 11 min on 32 vCPUs (AMD EPYC).", "Together these used 17 vCPU-hours."]}}